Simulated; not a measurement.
{"formula": "RbTc3Br10", "space_group": "C2/m", "property": "relaxed structure and formation energy", "method": {"name": "r²SCAN+rVV10", "program": "dft"}, "notes": ["The hull is built from a list of measured and predicted phases of these elements, in the same method. Most of those were relaxed by a learned potential and then loosely by DFT, which in a few left the potential's cell as it was.", "In our tests the cohesive energies of 22 transition metals missed by 0.4 eV per atom on average, and a compound carries its elements' errors in proportion.", "The density takes Tc's mass number as 98.", "A label such as Tc1 counts that element's sites, in the structure's order.", "The formation energy is relative to bcc Rb, hcp Tc and solid Br₂.", "Our list of phases has no other structure of this formula, so none was compared.", "Technetium has no stable isotope, so this crystal is radioactive.", "Without a U, the gap in r²SCAN+rVV10 of a compound with moments on an open d shell can be several times too narrow.", "r²SCAN+rVV10 can choose the wrong magnetic order, or give one to a crystal that really has none."], "values": {"formation_energy_eV_per_atom": -0.736, "energy_above_hull_meV_per_atom": 45, "cohesive_energy_eV_per_atom": 3.28, "band_gap_eV": 0.87, "gap_is_direct": false, "least_direct_gap_eV": 0.9, "density_g_per_cm3": 4.85, "volume_Å3_per_atom": 28.79, "magnetic_order": "antiferromagnetic", "kind_of_order_is_decided_in_this_method": true, "net_moment_μB_per_formula_unit": 0.0, "dimensions_of_bonding": 3, "is_polar": false, "nearest_neighbours_Å": {"Tc–Tc": 2.39, "Tc–Br": 2.43, "Rb–Br": 3.32}, "neighbours": {"Rb": "10 Br at 3.32 to 3.97 Å [2 more Br at 4.21 Å]", "Tc1": "5 Br at 2.48 to 2.70 Å and 2 Tc at 2.49 Å", "Tc2": "2 Tc at 2.39 and 2.49 Å and 5 Br (4 at 2.43 to 2.54 and 1 at 2.90 Å)", "Br1, Br2 and Br4": "1 Tc at 2.48 to 2.70 Å and 2 Rb at 3.32 to 3.66 Å", "Br3": "2 Tc at 2.52 Å (57° apart)", "Br5": "1 Tc at 2.43 Å and 1 Rb at 3.36 Å", "Br6": "2 Tc at 2.49 and 2.90 Å (104° apart)", "Br7": "2 Tc at 2.53 and 2.54 Å (59° apart) and 1 Rb at 3.97 Å"}, "lowest_mixture_of_other_formulas": [{"formula": "TcBr4", "space_group": "Pbca", "share_of_atoms": 0.38, "formation_energy_eV_per_atom": -0.566, "structure_is_from": "the Materials Project"}, {"formula": "RbTc12Br25", "space_group": "P-1", "share_of_atoms": 0.339, "formation_energy_eV_per_atom": -0.581, "structure_is_by_analogy": true}, {"formula": "Rb2TcBr6", "space_group": "Fm-3m", "share_of_atoms": 0.281, "formation_energy_eV_per_atom": -1.314, "structure_is_by_analogy": true}], "energy_above_that_mixture_meV_per_atom": 45}, "structure": {"cell": {"a": 14.544, "b": 10.947, "c": 10.134, "beta": 92.4}, "sites": [["Rb", "4g", 0, 0.2147, 0], ["Tc", "4i", 0.2354, 0, 0.8214], ["Tc", "8j", 0.2015, 0.3908, 0.3703], ["Br", "4i", 0.0708, 0, 0.7472], ["Br", "4i", 0.1579, 0, 0.0587], ["Br", "4i", 0.3576, 0, 0.4311], ["Br", "4i", 0.3742, 0, 0.9731], ["Br", "8j", 0.0442, 0.3459, 0.2952], ["Br", "8j", 0.1569, 0.161, 0.4953], ["Br", "8j", 0.2368, 0.2306, 0.8201]], "relaxed_in": "r²SCAN+rVV10", "before_relaxation": {"source": "a guess, made by putting other elements into another crystal's structure, and relaxing or resizing it with learned potentials", "space_group": "C2/m", "cell": {"a": 15.066, "b": 10.878, "c": 10.557, "beta": 92.02}, "sites": [["Rb", "4g", 0, 0.2224, 0], ["Tc", "4i", 0.2387, 0, 0.8007], ["Tc", "8j", 0.2006, 0.389, 0.3761], ["Br", "4i", 0.0777, 0, 0.7336], ["Br", "4i", 0.1607, 0, 0.0284], ["Br", "4i", 0.3575, 0, 0.433], ["Br", "4i", 0.3716, 0, 0.9499], ["Br", "8j", 0.0485, 0.3443, 0.3045], ["Br", "8j", 0.161, 0.1626, 0.4949], ["Br", "8j", 0.2393, 0.2334, 0.8075]]}}, "notes_on_the_results": {"notes": ["DFT reaches this structure both by itself and after a learned potential has taken the relaxation's first steps. No distortion of lower symmetry was looked for, except any that an order of spins or orbitals brings, so the crystal may be unstable against one.", "Through its 5 Br, Tc1 shares corners with 2 Tc (Tc–Br–Tc 59°). Through its 5 Br, Tc2 shares an edge with 1 Tc, and corners with 2 Tc (Tc–Br–Tc 57 to 59°). That count leaves out Rb.", "The strongest bonds, judged by their lengths, form a three-dimensional network, which would be layers without the Tc–Br bonds of 2.90 Å or more.", "The band gap is indirect, from the zone-boundary point k = (0.5, 0.5, −0.5) to the zone-boundary point k = (1, 0, −0.5). The least direct gap lies at the zone-boundary point k = (1, 0, −0.5). Here k is in the reciprocal axes of the conventional cell."], "on_the_method": {"known_error": "On compounds with a large volume per atom in our tests, it missed measured formation enthalpies by 0.06 eV per atom and volumes by 1.7% on average. Its competing phases and elements may have used any of our builds. Put on one zero, their energies agreed within 0.13 meV per atom in nine of ten, but about one magnetic run in fifty ended in another state."}}, "run_times": {"relaxation_and_ground_state": ["The learned potential PET-MAD, first guess at the structure, which DFT may not use (28 atoms): 12 s on 4 vCPUs (AMD EPYC).", "r²SCAN+rVV10 single point, 12 runs (spin-polarised): from 56 s to 6.4 min (both of those: 28 atoms, 24 k-points, light settings) on 16 vCPUs (Intel Xeon), summing to 29 min.", "r²SCAN+rVV10 relaxation, 10 runs (28 atoms): from 17 s (24 k-points, 2 steps) to 2.2 min (24 k-points, spin-polarised, 8 steps) on 16 vCPUs (Intel Xeon), summing to 11 min.", "r²SCAN+rVV10 single point, 40 runs: from 8 s (28 atoms, 16 k-points, light settings) to 1.7 min (28 atoms, 18 k-points, spin-polarised, light settings) on 16 vCPUs, summing to 22 min.", "r²SCAN+rVV10 single point with band energies, 2 runs (28 atoms, 48 k-points, spin-polarised): 2.5 min (bands at 64 k-points) and 3.3 min (bands at 75 k-points) on 16 vCPUs (Intel Xeon).", "Together these used 18 vCPU-hours."]}}